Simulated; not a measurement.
{"formula": "BeCN2", "space_group": "I-4m2", "property": "point defect", "of": {"defect": "Sc on Be's site"}, "method": {"name": "r²SCAN supercell at one k-point, searched from several starting structures in PBEsol, corrected for its size, and set against HSE06's band edges", "program": "VASP 6.6.1, with our DFT code for the band edges and the permittivity, and pydefect 0.10.1 for the correction"}, "notes": ["Charges from +1 to −3 were calculated, in a supercell of 80 atoms whose images lie 9.5 Å apart. There, at one mean-value k-point, away from Γ, VASP relaxed 21 defect structures with PBEsol, and then, with r²SCAN, the best at each charge that the defect held. A relaxation stops, often at its first step in the second functional, once it is predicted to gain under 4 meV more in the first or 8 meV in the second, and that gain is counted. One that runs out of steps may have up to 50 meV left. The size correction (after Kumagai and Oba) uses a static permittivity of 4.4 to 10.4 by axis.", "Where Sc has a partly filled d or f shell, its levels are less sure, since r²SCAN misplaces such a shell.", "The remaining notes are on the crystal's structure and ground state.", "The gap in r²SCAN is typically 20 to 30% too narrow, by our tests."], "caution": "Some of these results are doubtful; see the notes after them.", "structure": {"cell": {"a": 2.97, "c": 8.571}, "sites": [["Be", "2a", 0, 0, 0], ["C", "2c", 0, 0.5, 0.25], ["N", "4f", 0, 0.5, 0.1076]], "relaxed_in": "r²SCAN", "starting_structure": "a calculated one from the Alexandria database"}, "values": {"host_band_gap_eV": 5.01, "stable_charges": [1, 0, -1, -3], "transition_levels": [{"charges": "+1/0", "above_valence_band_eV": 3.04, "below_conduction_band_eV": 1.96}, {"charges": "0/-1", "above_valence_band_eV": 3.44, "below_conduction_band_eV": 1.57}, {"charges": "-1/-3", "above_valence_band_eV": 3.85, "below_conduction_band_eV": 1.15}], "formation_energy_with_fermi_level_at_valence_band_top_eV": {"+1": 0.07, "0": 3.11, "-1": 6.55, "-2": 11.2, "-3": 14.26}, "formation_energy_with_fermi_level_in_mid_gap_eV": 2.57, "growth_for_these_energies": {"chemical_potentials_from_elements_at_0_K_eV": {"Sc": -4.48, "Be": -1.97}, "in_equilibrium_with": ["elemental C", "solid Be₃N₂ from the Materials Project", "solid Sc₂(CN₂)₃ from the Materials Project"]}, "unpaired_electrons": {"+1": 0, "0": 1, "-1": 0, "-3": 0}, "capture_of_a_carrier": {"charge_before": 0, "captures": "hole", "zero_phonon_line_eV": 3.04, "relaxation_energy_eV": 1.0, "mean_phonon_energy_meV": 95, "huang_rhys_factor": 10.5, "classical_barrier_to_nonradiative_capture_eV": 1.04, "emission_peak_if_radiative_eV": 2.04, "emission_width_at_300_K_eV": 0.74}}, "ground_state": {"method": "r²SCAN", "program": "our DFT code", "energy_above_hull_meV_per_atom": 57, "magnetic_order": "none"}, "notes_on_the_results": {"notes": ["Aligned by the mean electrostatic potential, HSE06's valence-band top lies 0.53 eV below r²SCAN's, and its conduction-band bottom 0.35 eV above r²SCAN's, whose gap is 4.12 eV with the supercell's settings. Unless it is said below, a deep level stays put while those edges move, so its depth changes by that edge's shift.", "The level (−1/−3) takes more than one electron at once (negative U), and there the charge −2 lies 0.79 eV higher.", "At a charge of +1, it has 4 N at 2.07 Å, where Be had 4 N at 1.75 Å. At a charge of 0, with one unpaired electron and 64% of the atoms' spin on one Sc, it has 4 N at 2.13 to 2.19 Å and 2 C at 2.58 Å, where Be had 4 N at 1.75 Å and 2 C at 2.61 Å, and lies 0.3 Å off the site. At a charge of −1, it has 4 N at 2.06 to 2.24 Å and 2 C at 2.32 Å, where Be had 4 N at 1.75 Å, and lies 0.3 Å off the site. At a charge of −3, it has 4 N at 2.02 to 2.25 Å, where Be had 4 N at 1.75 Å, and lies 0.3 Å off the site, and 4 C atoms have moved 0.6 to 0.8 Å off their sites.", "By these energies the crystal can't form from N₂ at 1000 K and 1 bar (−1.03 eV for N), so the growth that needs the least of that gas is taken, whether or not it is the best.", "At a charge of 0 the defect can capture a hole from the valence-band top, which frees 3.04 eV. The atoms then move, by 2.3 amu^½ Å in mass-weighted distance, and give 1.00 eV to phonons, so the emission peaks at 2.04 eV. Of that relaxation, 0.25 eV is the correction for the cell's size, mostly for the ions' polarisation beyond it. The motion and its forces are only those within the cell. By the forces that set off that motion, the phonons' mean energy is 95 meV, and so the Huang–Rhys factor is 11. That makes the band 0.73 eV wide at half its height in the cold, and 0.74 eV at 300 K. The two states' parabolas cross 1.0 eV up, which is the classical barrier to capture without light. Any error in HSE06's gap passes into these energies. Stiff modes rule the phonons' mean energy, so the Huang–Rhys factor is a lower bound. In our tests in GaN, this method's emission peaks were 0.15 to 0.9 eV too low.", "With the Fermi level less than 0.25 eV below the conduction-band bottom its energy is below zero, so it would form until it had pushed the Fermi level back.", "The size correction reaches 2.1 eV, so the energy at a charge of −3 is less sure. Only the nearest neighbours are listed, so longer bonds may be left out. HSE06 often makes so wide a gap too narrow, by a few tenths of an eV or, in the widest, by over 2 eV, so levels may lie further from one edge or both than is given, and one just inside the true gap may be missed. The edges' error also passes into the formation energies of charged states, and of those with a shallow or localised carrier.", "The remaining notes are on the crystal's structure and ground state.", "The crystal lies 57 meV per atom above another structure of this formula, one from our own calculations in space group Cmc2_1."], "on_the_method": {"known_error": "Twenty donors' levels were 0.15 eV from measured ones on average, but the seven deeper than 0.1 eV were 0.4 off and the worst 1.4; formation energies were 0.5 eV off for Schottky and Frenkel pairs, nearly all in halides, and a like calculation of neutral oxygen vacancies was 0.8 eV off."}}, "run_times": {"this_property": ["Our DFT code, r²SCAN single point (4 atoms, 243 k-points): 4 s on 4 vCPUs (AMD EPYC).", "Our DFT code, HSE06 single point with band energies (4 atoms, 147 k-points, bands at 4 k-points): 41 s on 16 vCPUs (AMD EPYC).", "Our DFT code, r²SCAN single point with band energies (4 atoms, 512 k-points, bands at 4 k-points): 4 s on 4 vCPUs (AMD EPYC).", "Our DFT code, r²SCAN DFPT Γ-point phonons, permittivity and Born charges with their ground state (4 atoms, 243 k-points, further k-points of its own for the field's response): 11 s on 4 vCPUs (AMD EPYC).", "pydefect, finite-size charge corrections, 24 runs: 2 to 7 s each on 4 vCPUs (AMD EPYC), summing to 2.2 min.", "Its runs, timed or not, include those on the perfect crystal, and any on an element, but not those behind its hull of competing phases."]}}